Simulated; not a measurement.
{"formula": "CaTa2O6", "space_group": "Pnma", "property": "relaxed structure and ground state", "method": {"name": "BLYP", "program": "dft", "in_general": "The crystal is relaxed with density functional theory in a plane-wave PAW code, using BLYP, a GGA functional, with spin. DFT starts from a learned potential's guess (PET-MAD or PET-OMat) where that lies near the starting structure, and from the starting structure too where the guess goes far. A few collinear magnetic orders are tried wherever a moment survives, and the relaxation keeps the starting symmetry unless such an order lowers it. All this is at 0 K, for perfectly ordered crystals, without zero-point energy, spin–orbit coupling, a Hubbard U or long-range dispersion forces."}, "values": {"volume_Å3_per_atom": 13.12, "density_g_per_cm3": 7.0, "formation_energy_eV_per_atom": -3.185, "band_gap_eV": 3.48, "least_direct_gap_eV": 3.49, "magnetic_order": "none"}, "structure": {"cell": {"a": 11.331, "b": 7.624, "c": 5.468}, "sites": [["Ca", "4c", 0.0394, 0.25, 0.0417], ["Ta", "8d", 0.1413, 0.5057, 0.5329], ["O", "4c", 0.1435, 0.25, 0.4477], ["O", "4c", 0.3774, 0.25, 0.1564], ["O", "8d", 0.0234, 0.5395, 0.271], ["O", "8d", 0.2149, 0.0586, 0.8625]], "relaxed_in": "BLYP", "starting_structure": "a measured one from the Crystallography Open Database", "before_relaxation": {"space_group": "Pnma", "cell": {"a": 11.068, "b": 7.505, "c": 5.378}, "sites": [["Ca", "4c", 0.042, 0.25, 0.04], ["Ta", "8d", 0.1412, 0.5056, 0.5376], ["O", "4c", 0.146, 0.25, 0.467], ["O", "4c", 0.378, 0.25, 0.162], ["O", "8d", 0.024, 0.535, 0.275], ["O", "8d", 0.213, 0.049, 0.883]]}}, "measured": ["Measured at an unlisted temperature: a = 11.068 Å, b = 7.505 Å and c = 5.378 Å (Acta Chemica Scandinavica, 1963; COD 9012587). The relaxed volume is 5.7% larger. In the measured cell, the relaxed fractional coordinates put every atom within 0.14 Å of its measured place."], "notes_on_the_results": {"notes": ["Relaxed CaTa₂O₆: space group Pnma, 36 atoms in the primitive cell, 13.12 Å³ per atom, 7.00 g/cm³", "Neighbours: Ca has 8 O at 2.45 to 2.65 Å. Ta has 6 O at 1.92 to 2.18 Å [TaO₆ octahedron, uneven bonds, angles 78 to 101°]. O1 has 2 Ta at 2.00 Å (153° apart) and 1 Ca at 2.51 Å. O2 has 2 Ta at 1.99 Å (138° apart) and 1 Ca at 2.47 Å. O3 has 2 Ta at 1.97 and 2.18 Å (102° apart) and 2 Ca at 2.45 and 2.54 Å. O4 has 2 Ta at 1.92 and 2.05 Å (136° apart) and 1 Ca at 2.65 Å. The shortest Ta–Ta distance is 3.22 Å, Ca–Ta 3.51 Å and Ca–Ca 3.94 Å.", "Formation energy: −3.185 eV per atom, from fcc Ca (space group Fm-3m), bcc Ta (space group Im-3m) and O₂ molecules.", "Magnetism: no moments survive from a start with parallel spins.", "Band gap (BLYP): 3.48 eV, indirect, from a point near k = (0, 0.25, 0) to Γ. At their nearest, the two edges' k-points lie 0.21 Å⁻¹ apart. The least direct gap is 3.49 eV, at Γ. Here k is in the reciprocal axes of the conventional cell."]}, "run_times": {"this_calculation": ["The learned potential PET-MAD, first guess at the structure, which DFT may not use (36 atoms): 13 s on 4 vCPUs (AMD EPYC).", "BLYP single point (36 atoms, 24 k-points, spin-polarised): 26 s on 4 vCPUs (AMD EPYC).", "BLYP single point (36 atoms, 96 k-points): 9 s on 16 vCPUs (Intel Xeon).", "BLYP relaxation (36 atoms, 24 k-points, 11 steps): 31 s on 16 vCPUs (AMD EPYC).", "BLYP single point with band energies (36 atoms, 24 k-points, bands at 57 k-points): 36 s on 16 vCPUs (Intel Xeon).", "BLYP single point with band energies (36 atoms, 24 k-points, bands at 11 k-points): 17 s on 4 vCPUs (AMD EPYC).", "Together these used 24 vCPU-minutes."]}}